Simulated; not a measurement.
{"formula": "Rb3AmO4", "space_group": "P2/c", "property": "magnetic ground state among collinear orders", "method": {"name": "r²SCAN", "program": "dft", "known_error": "On compounds of Ce, Yb and the actinides in our tests, it told rightly whether a magnet has a net moment or is an antiferromagnet in 29 of 41, and gave moments to 30 of 43 that have no magnetic order."}, "notes": ["The moments are spins alone, and a site's is that within a sphere whose radius is about 0.4 of its atom's shortest bond.", "A label such as O1 counts that element's sites, in the structure's order.", "The values with spin–orbit coupling rest on a further run, with no atom moved and the spins started along c. All the others leave it out.", "Nearly all the compounds of Am from which the hull is built are copies of like elements' compounds, so a missing competing phase is likelier than usual.", "A partly filled 5f shell has several states in r²SCAN, and a calculation can end in one that is up to 0.1 eV per atom above the lowest, with another gap and another ranking of the magnetic orders. In our tests against measurement, r²SCAN bound trivalent americium too weakly, by about 0.8 eV for each Am atom, and tetravalent by 0.4. So it can make americium divalent where it really isn't.", "The moments on americium are the spins alone, without the orbital moment, which opposes the spin and is usually as large or larger. The real moments on americium, and their order, may be quite different, or they may vanish.", "r²SCAN puts the filled 5f levels of americium too high and the empty ones too low, so the real gap may be much wider than r²SCAN's, as it was by 1.5 to 2 eV in our tests of three dioxides."], "caution": "Some of these results are doubtful; see the notes after them.", "values": {"magnetic_order": "ferromagnetic", "kind_of_order_is_decided_in_this_method": false, "net_moment_μB_per_formula_unit": 4.0, "magnetisation_T": 0.29, "site_moments_μB": {"Am": 3.97, "O1": -0.15, "O2": -0.16}, "with_spin_orbit": {"sizes_of_spin_moments_μB": {"Am": 3.73, "O": 0.13}, "net_spin_moment_μB_per_formula_unit": 3.85}, "without_it_on_the_same_k_points": {"sizes_of_spin_moments_μB": {"Am": 3.97, "O": 0.16}, "net_spin_moment_μB_per_formula_unit": 4.0}, "list_of_orders": [{"order": "parallel spins", "energy_meV_per_magnetic_atom": 0}, {"order": "spins opposed in none of the Am–Am pairs at 3.55 Å, none at 6.75 Å and all at 6.88 Å", "energy_meV_per_magnetic_atom": 0.1}, {"order": "spins opposed in none of the Am–Am pairs at 3.55 Å, all at 6.75 Å and none at 6.88 Å", "energy_meV_per_magnetic_atom": 0.2}, {"order": "spins opposed in none of the Am–Am pairs at 3.55 Å, all at 6.75 Å and all at 6.88 Å", "energy_meV_per_magnetic_atom": 0.4}, {"order": "spins opposed in all of the Am–Am pairs at 3.55 Å, all at 6.75 Å and none at 6.88 Å", "energy_meV_per_magnetic_atom": 84}]}, "structure": {"cell": {"a": 6.822, "b": 7.771, "c": 6.289, "beta": 108.42}, "sites": [["Rb", "2e", 0, 0.1166, 0.25], ["Rb", "2e", 0, 0.6372, 0.25], ["Rb", "2f", 0.5, 0.3886, 0.25], ["Am", "2f", 0.5, 0.8935, 0.25], ["O", "4g", 0.302, 0.2942, 0.5732], ["O", "4g", 0.3273, 0.0864, 0.0089]], "relaxed_in": "r²SCAN", "starting_structure": "a guess, made by putting other elements into another crystal's structure, with its cell estimated from like compounds, by learned potentials and a fit to DFT's volumes"}, "ground_state": {"method": "r²SCAN", "program": "dft", "energy_above_hull_meV_per_atom": 0}, "notes_on_the_results": {"notes": ["By their coarse meshes of k-points, the list's energies can be several meV off.", "The magnetic order is undecided, since the lowest states are too close to rank with confidence. One of them has opposed spins and no net moment, and the values are for another.", "This is the lowest state found from 11 collinear starts. The list's distances and energies, per Am, are from rougher runs with fewer k-points, on the structure relaxed from parallel spins. With the full k-points, and relaxed only where that promised a gain, the best other state lies 0.1 meV per Am higher. In the rougher runs, an opposed order at +0.4 meV per Am has a gap in r²SCAN that is 0.09 eV wider than parallel spins'. The list leaves out further states, from +22 up."]}}